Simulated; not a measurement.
{"formula": "KMnTiCl6", "space_group": "C2/c", "property": "orbital make-up of the electronic states", "method": {"name": "r²SCAN+U+rVV10 (U = 1.7 eV on Mn and 1.4 eV on Ti), with Löwdin's projections of the states", "program": "our DFT code", "known_error": "In our tests on eleven compounds of Cr to Ni, VASP's U, which acts on other orbitals than our DFT code's, gave the d states 1 to 9 points more of the valence edge, in one made the lowest empty state another band's, and moved the d states' centre up by up to 0.4 eV and the anion's p down by up to 0.6 in the five where those were compared, while another choice of orbitals often changes a share by 10 to 60% of itself."}, "notes": ["Our DFT code projects the states on free atoms' orbitals, made orthogonal by Löwdin's method, and our own script averages over energy, so counts and shares are approximate.", "A shell's centre is the mean energy of the middle 80% of its filled states, over all its element's atoms, and its marks are the means around their 10% and 90% points. Its count includes its share of the bonds, so a formally empty shell has one too.", "Energies are from the valence-band top, and states are counted down to −12 eV, or −17 for K 3p, Ti 3d and Cl 3p. A shell may have gaps between its marks, so its centre is a mean and needn't be a level. Weight in a distant band can pull a mark far out, and the centre too.", "The U lowers the filled states of the shell that it acts on and raises the empty ones, so these figures depend on its size.", "The shares of the highest filled and the lowest empty state are means over any states that are degenerate with them. Those within 0.3 eV can differ, since a flatter band nearby can outweigh that state.", "The rest of the states lies in shells that aren't named, such as most elements' outer s, or in no orbital, as between the atoms. Most metals' empty p shells aren't projected on, so their neighbours' counts and shares take in part of that weight.", "The remaining notes are on the crystal's structure and ground state.", "The crystal's structure is within 0.1 Å of space group P-31c.", "In our tests on five chlorides and bromides, the gap in r²SCAN with a U was up to 1.5 eV too narrow.", "r²SCAN+U+rVV10 can choose the wrong magnetic order, or give one to a crystal that really has none.", "With a U, an order of the d orbitals can distort a crystal far more than it really does."], "caution": "The crystal's structure or ground state is in some doubt; see the notes after the results.", "values": {"filled_shells": {"K 3p": {"electrons_per_atom": 6.0, "centre_eV": -12.72, "lower_mark_eV": -12.8, "upper_mark_eV": -12.7}, "Mn 3d": {"electrons_per_atom": 5.2, "centre_eV": -3.43, "lower_mark_eV": -4.8, "upper_mark_eV": -1.3}, "Ti 3d": {"electrons_per_atom": 2.4, "centre_eV": -2.58, "lower_mark_eV": null, "upper_mark_eV": -0.1}, "Cl 3p": {"electrons_per_atom": 5.6, "centre_eV": -3.14, "lower_mark_eV": -4.6, "upper_mark_eV": -1.9}}, "shares_within_0.3_eV_of_the_valence_band_top_percent": {"Ti 3d": 73, "Cl 3p": 23, "Mn 3d": 2, "the rest": 2}, "shares_within_0.3_eV_of_the_conduction_band_bottom_percent": {"Ti 3d": 87, "Cl 3p": 10, "the rest": 3}, "shares_of_the_highest_filled_state_percent": {"Ti 3d": 70, "Cl 3p": 27, "Mn 3d": 2, "the rest": 1}, "shares_of_the_lowest_empty_state_percent": {"Ti 3d": 86, "Cl 3p": 10, "the rest": 4}, "other_spins_edge_below_the_valence_band_top_eV": 1.9, "other_spins_edge_above_the_conduction_band_bottom_eV": 0.67, "top_and_bottom_have_opposite_spins": false}, "structure": {"cell": {"a": 6.489, "b": 11.209, "c": 13.303, "beta": 90.24}, "sites": [["K", "4a", 0, 0, 0], ["Mn", "4e", 0, 0.3293, 0.25], ["Ti", "4e", 0, 0.6657, 0.25], ["Cl", "8f", 0.1291, 0.4963, 0.8551], ["Cl", "8f", 0.176, 0.189, 0.8554], ["Cl", "8f", 0.1947, 0.1832, 0.3577]], "relaxed_in": "r²SCAN+U+rVV10 (U = 1.7 eV on Mn and 1.4 eV on Ti)", "starting_structure": "a calculated one from the Alexandria database"}, "ground_state": {"method": "r²SCAN+U+rVV10", "program": "our DFT code", "energy_above_hull_meV_per_atom": 9, "magnetic_order": "ferromagnetic", "kind_of_order_is_decided_in_this_method": false}, "notes_on_the_results": {"notes": ["Part of Ti 3d lies far down, among the s bands, which pull its lower mark down to −7.4 eV, so that isn't given as a value.", "The highest energy at which K 3p holds most of the states is −12.67 eV, and the next band begins 7.45 eV above that.", "The remaining notes are on the crystal's structure and ground state.", "The crystal's relaxation began in space group P-31c with 18 atoms in the primitive cell, and didn't keep that symmetry.", "The magnetic order is undecided, since the lowest states are too close to rank with confidence.", "The electrons with a U may settle in several states, and this is the lowest that a search found in this cell."]}, "run_times": {"this_property": ["Our DFT code, r²SCAN+U+rVV10 single point with density of states (18 atoms, 75 k-points, 500-point k-mesh for the density of states, spin-polarised): 2.4 min on 16 vCPUs (Intel Xeon)."]}}